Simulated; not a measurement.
{"formula": "SrCaMgBi2", "space_group": "Cmc2_1", "property": "electric field gradients and quadrupole couplings", "method": {"name": "r²SCAN+rVV10", "program": "dft", "known_error": "In our tests on 74 crystals, 83 quadrupole couplings of various elements lay typically 10% from the measured ones, and within 25% four times in five, though small ones can be far off."}, "notes": ["The gradients are for atoms at rest. Vzz is the tensor's principal value of largest size. A coupling is the size of eQVzz/h, for the isotope's tabulated quadrupole moment Q (Stone, IAEA, INDC(NDS)-0833, 2021, and for Bi arXiv:2503.19488). A site's number counts its element's sites in the structure's order. The gradients are calculated with harder PAW data than usual, which can change the gradients at elements other than Bi by about a tenth.", "Spin–orbit coupling is left out, which can move the gradients at and beside Bi. In our tests it moved some heavy elements' by next to nothing, and Bi's in Bi₂Se₃ by over half.", "The remaining notes are on the crystal's structure and ground state.", "The ground state's two gaps alone don't show whether spin–orbit coupling has inverted the bands.", "Without spin–orbit coupling, the gap in r²SCAN+rVV10 of a compound of Pb, Bi or Po can be far wider than the real one, as it is in PbTe and Bi₂Te₃.", "With spin–orbit coupling a gap in r²SCAN+rVV10 is usually too narrow, unless the bands are inverted, so it needn't be nearer the real one than the gap without."], "caution": "Some of these results are doubtful; see the notes after them.", "structure": {"cell": {"a": 4.798, "b": 18.331, "c": 7.412}, "sites": [["Sr", "4a", 0, 0.1978, 0], ["Ca", "4a", 0, 0.02, 0.2968], ["Mg", "4a", 0, 0.4035, 0.1245], ["Bi", "4a", 0, 0.1715, 0.5179], ["Bi", "4a", 0, 0.4371, 0.517]], "relaxed_in": "r²SCAN+rVV10", "starting_structure": "a guess, made by putting other elements into another crystal's structure, and relaxing or resizing it with learned potentials"}, "values": {"sites": {"Sr": {"Vzz_1e21_V_per_m2": 2.49, "asymmetry": 0.38, "isotope": "87Sr", "quadrupole_coupling_size_MHz": 18.4, "highest_NQR_line_MHz": 3.03}, "Ca": {"Vzz_1e21_V_per_m2": 1.24, "asymmetry": 0.11, "isotope": "43Ca", "quadrupole_coupling_size_MHz": 1.22, "highest_NQR_line_MHz": 0.261}, "Mg": {"Vzz_1e21_V_per_m2": 0.92, "asymmetry": 0.63, "isotope": "25Mg", "quadrupole_coupling_size_MHz": 4.42, "highest_NQR_line_MHz": 1.24}, "Bi1": {"Vzz_1e21_V_per_m2": -16.5, "asymmetry": 0.97, "isotope": "209Bi", "quadrupole_coupling_size_MHz": 169, "highest_NQR_line_MHz": 25.8}, "Bi2": {"Vzz_1e21_V_per_m2": 17.0, "asymmetry": 0.19, "Vzz_axis": "at 47° to its shortest bond (to Mg)", "isotope": "209Bi", "quadrupole_coupling_size_MHz": 174, "highest_NQR_line_MHz": 28.9}}}, "ground_state": {"method": "r²SCAN+rVV10", "program": "dft", "energy_above_hull_meV_per_atom": 0, "magnetic_order": "none"}, "notes_on_the_results": {"notes": ["By Löwdin's projections, Bi1's p orbital along the axis of Vzz holds 1.48 electrons, and the two across it 1.45 each on average; Bi2's p orbital along the axis of Vzz holds 1.43 electrons, and the two across it 1.45 each on average. These counts move charge from anions to cations, so they compare only between sites with like neighbours, and to about 0.03 electron. In our tests an imbalance of under 0.2 electron followed the gradient poorly.", "Where the asymmetry is near 1, Vzz's sign and axis say little."]}, "run_times": {"this_property": ["r²SCAN+rVV10 single point with electric field gradients (10 atoms, 144 k-points, 800 eV cutoff): 72 s on 4 vCPUs (AMD EPYC).", "r²SCAN+rVV10 single point (10 atoms, 144 k-points): 35 s on 4 vCPUs (AMD EPYC).", "Together these used 7.1 vCPU-minutes."]}}